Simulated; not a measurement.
{"formula": "Ce2Ir3Si5", "space_group": "Ibam", "property": "a calculation that gave no result", "of": {"calculation": "magnetocrystalline anisotropy", "settings": {"functional": "r2SCAN", "self-consistent": false}}, "method": {"name": "magnetocrystalline anisotropy, for the crystal as relaxed in r²SCAN", "program": "dft"}, "notes": ["The remaining notes are on the crystal's structure and ground state.", "r²SCAN leaves the 4f electron of trivalent Ce at the Fermi level, which can make an insulator a metal. A partly filled 4f shell has several states in r²SCAN, and a calculation can end in one that is up to 0.1 eV per atom above the lowest.", "r²SCAN can give a metal moments that are too large, or that the real one lacks, and can choose the wrong order."], "structure": {"cell": {"a": 10.005, "b": 11.546, "c": 5.892}, "sites": [["Ce", "8j", 0.2304, 0.3698, 0], ["Ir", "4a", 0, 0, 0.25], ["Ir", "8j", 0.1146, 0.6391, 0], ["Si", "4b", 0.5, 0, 0.25], ["Si", "8g", 0, 0.2283, 0.25], ["Si", "8j", 0.1515, 0.1076, 0]], "relaxed_in": "r²SCAN", "starting_structure": "a calculated one from the Materials Project"}, "ground_state": {"method": "r²SCAN", "program": "dft", "energy_above_hull_meV_per_atom": 0, "magnetic_order": "antiferromagnetic"}, "notes_on_the_results": {"notes": ["The anisotropy is not settled, since the spins' response to spin–orbit coupling could not be solved."]}, "run_times": {"this_calculation": ["r²SCAN single point with force-theorem magnetic anisotropy, stopped by an error (20 atoms, 144 k-points, spin-polarised): 4.5 min on 16 vCPUs (AMD EPYC)."]}}